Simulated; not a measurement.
{"material": "Fm-3m NdS(100) on Ccce AuSn₄(010)", "family": "joints between two conductors", "design": {"substrate": "AuSn4", "film": "NdS", "fit": 1}, "method": "One abrupt interface between two stoichiometric slabs in vacuum, at 0 K, with the film strained to the substrate. Indices are on the axes of each space group's standard setting. Each crystal was relaxed beforehand in r²SCAN+rVV10 in VASP. The learned potential PET-MAD ranked its faces and endings, and with D3 chose the arrangement, and but for magnetic metals and some other magnets set the film's thinning and inner displacements and each slab's far face, which DFT holds as they are. r²SCAN+rVV10 in our DFT code (PAW, 480 eV, dipole correction) relaxed up to 6 Å on each side of the interface, and the same atoms of each slab alone, for up to three pairs of endings. The values are those of the pair with the highest work of separation less the cost of its two cuts, which is the potential's less what the bare slabs gain in DFT.", "check_against_measurements": {"summary": "The works were compared with published values for 30 pairs. The 6 pairs of solid elements, whose values rest on estimated surface energies, were 0.27 J/m² off (root mean square), but the 24 of a metal on a carbide, nitride or boride, mostly measured as liquid drops and then raised by 28% (the median by which the solid metals' calculated surface energies exceed their liquids' measured surface tensions), were 1.3 J/m² too high on average, and their differences hardly beat predicting none (1.15 against 1.26 J/m²). The work functions of 41 faces, nearly all of elements, were 0.31 eV off, and 0.11 eV too low on average. Works between other compounds, and the distance, are unchecked. About a fifth of the library was added after this comparison: most of its magnets, ordered alloys and semimetals, every crystal of over 24 atoms, and those with Pr, Nd or a noble gas.", "properties": {"work of separation": {"bar": "missed, with an error in a change of 1.18 J/m², against a bar of 0.45 and 1.44 for predicting no change", "least_change_taken_as_resolved": "1.45 J/m²"}, "contact potential": {"bar": "missed, with an error in a change of 0.41 eV, against a bar of 0.30 and 0.82 for predicting no change", "least_change_taken_as_resolved": "0.45 eV"}}}, "warnings": ["The 4f electrons of Nd are held in the core, as for a trivalent atom, by pslibrary's PAW files with an added f projector that was set by agreement with VASP.", "Nothing tests how far the two crystals would react in time, or whether this interface could be grown. Other faces, endings or oxygen contents can give very different values."], "caution": "Some of these results are doubtful; see the notes after them.", "substrate": {"formula": "AuSn4", "space_group": "Ccce", "lattice_lengths_A": [6.533, 11.803, 6.516], "face": "(010)", "cells_in_the_ending": 1, "outer_planes_before_relaxing": "Au, Sn₄ at 1.5 Å (the cut goes through a plane of Au₂, and leaves it partly filled, with Au)", "on_the_relaxed_bare_face": "each element's outermost atom lies at a depth of 0.0 Å for Au and 0.4 Å for Sn", "bare_work_function_eV": 4.35}, "film": {"formula": "NdS", "space_group": "Fm-3m", "lattice_lengths_A": [5.735, 5.735, 5.735], "face": "(100)", "cells_in_the_ending": 1, "outer_planes_before_relaxing": "NdS, NdS at 2.9 Å", "on_the_relaxed_bare_face": "each element's outermost atom lies at a depth of 0.0 Å for S and 0.3 Å for Nd", "note": "The lattice lengths are the unstrained crystal's, and the bare levels the strained film's.", "bare_work_function_eV": 2.29}, "fit": "5 cells of NdS(100) on 2 of AuSn₄(010), with [01-3] along [101], in 85.1 Å² and 90 atoms; the film is strained by +1.9% and +1.6% in the plane and −0.2% along its normal", "values": {"work_of_separation_J_per_m2": 1.26, "shortest_distance_across_A": 3.21, "contact_potential_eV": -2.06}, "standard_errors": {}, "definitions": {"work_of_separation_J_per_m2": "The energy to part the interface into two relaxed slabs, with the film still strained.", "shortest_distance_across_A": "The shortest distance between an atom of the substrate and one of the film.", "contact_potential_eV": "The film's work function less the substrate's, on the bare faces that join."}, "search": ["the learned potential PET-MAD, with D3's dispersion, relaxed 32 placings, and has a work of separation of 1.38 J/m² for this one", "AuSn₄ ends, before relaxing and in one cell of its face, in Au, Sn₄ at 1.5 Å (the cut goes through a plane of Au₂, and leaves it partly filled, with Au)", "NdS ends, before relaxing and in one cell of its face, in NdS, NdS at 2.9 Å", "the potential has no spin, and was given La in place of Nd"], "other_endings": [], "bonding": "shortest distance across 3.21 Å (Nd–Au, the film's atom first); contacts within 1.17 times their covalent radii and 0.7 Å of both atoms' shortest: Nd–Au 4.7 per nm² at 3.21–3.22 Å, Nd–Sn 18.8 per nm² at 3.33–3.60 Å", "structure": {"cell_A": [[6.516, 6.533, 0.0], [-6.516, 6.533, 0.0], [0.0, 0.0, 38.4]], "symbols": "Au Sn Sn Sn Sn Sn Sn Sn Sn Au Au Sn Sn Sn Sn Sn Sn Sn Sn Au Au Sn Sn Sn Sn Sn Sn Sn Sn Au Au Sn Sn Sn Sn Sn Sn Sn Sn Au Nd S Nd S Nd S Nd S Nd S Nd S Nd S Nd S Nd S Nd S Nd S Nd S Nd S Nd S Nd S Nd S Nd S Nd S Nd S Nd S Nd S Nd S Nd S Nd S Nd S", "substrate_atoms": 40, "positions_from_the_learned_potential_A": [[-0.0, 13.06, 7.09], [-1.82, 11.2, 7.53], [1.81, 1.85, 7.53], [-1.86, 8.36, 7.47], [1.85, 4.7, 7.47], [5.44, 5.46, 10.33], [1.08, 1.08, 10.33], [-2.18, 8.73, 10.36], [2.18, 4.35, 10.36], [-0.0, 3.27, 11.89], [-3.26, 6.53, 11.89], [-1.05, 7.61, 13.43], [1.05, 5.47, 13.44], [4.31, 4.38, 13.49], [-4.32, 8.68, 13.5], [-0.84, 8.48, 16.21], [0.85, 4.56, 16.21], [4.51, 5.72, 16.18], [-4.51, 7.32, 16.18], [-3.25, 9.79, 16.43], [-0.0, 6.52, 7.09], [-1.82, 4.67, 7.53], [1.81, 8.38, 7.53], [4.66, 8.36, 7.47], [-4.66, 4.7, 7.47], [-1.07, 5.46, 10.33], [1.08, 7.62, 10.33], [-2.18, 2.19, 10.36], [-4.34, 4.35, 10.36], [-0.0, 9.8, 11.89], [3.26, 6.53, 11.89], [-1.05, 1.08, 13.46], [1.04, 12.0, 13.46], [-2.2, 4.38, 13.49], [2.2, 8.69, 13.49], [-0.79, 2.02, 16.23], [0.8, 11.02, 16.22], [-1.97, 5.67, 16.18], [1.98, 7.37, 16.18], [3.26, 9.79, 16.47], [-1.31, 10.45, 31.06], [-2.61, 7.84, 31.31], [-2.61, 7.84, 28.27], [-1.31, 10.45, 28.25], [-1.31, 10.45, 25.32], [-2.61, 7.83, 25.32], [-2.61, 7.83, 22.39], [1.3, 2.61, 22.29], [-1.31, 10.44, 18.94], [-2.61, 7.81, 19.57], [1.3, 2.61, 31.06], [6.51, 6.53, 31.31], [6.51, 6.53, 28.27], [1.3, 2.61, 28.25], [1.3, 2.61, 25.32], [-0.0, 13.06, 25.32], [6.51, 6.53, 22.38], [3.9, 7.84, 22.3], [1.31, 2.61, 18.95], [-0.0, 13.06, 19.55], [-0.0, 6.53, 31.06], [-1.31, 3.92, 31.31], [-1.31, 3.92, 28.27], [-0.0, 6.53, 28.25], [-0.0, 6.53, 25.32], [-1.31, 3.91, 25.32], [-1.31, 3.92, 22.39], [-3.92, 5.22, 22.3], [0.0, 6.52, 18.89], [-1.28, 3.92, 19.57], [-3.91, 5.23, 31.06], [1.3, 9.15, 31.31], [1.3, 9.15, 28.27], [-3.91, 5.23, 28.25], [-3.91, 5.22, 25.32], [1.3, 9.14, 25.32], [1.3, 9.14, 22.39], [-1.31, 10.45, 22.3], [-3.9, 5.22, 18.96], [1.28, 9.13, 19.57], [3.9, 7.84, 31.06], [2.6, 5.23, 31.31], [2.6, 5.23, 28.27], [3.91, 7.84, 28.25], [3.91, 7.83, 25.32], [2.6, 5.22, 25.32], [2.6, 5.22, 22.39], [-0.01, 6.53, 22.3], [3.9, 7.84, 18.97], [2.6, 5.24, 19.57]], "relaxed_positions_A": [[-0.0, 13.06, 7.09], [-1.82, 11.2, 7.53], [1.81, 1.85, 7.53], [-1.86, 8.36, 7.47], [1.85, 4.7, 7.47], [5.44, 5.46, 10.33], [1.08, 1.08, 10.33], [-2.18, 8.73, 10.36], [2.18, 4.35, 10.36], [0.0, 3.27, 11.89], [-3.26, 6.53, 11.89], [-1.03, 7.63, 13.45], [1.03, 5.44, 13.45], [4.3, 4.4, 13.46], [-4.31, 8.66, 13.46], [-0.85, 8.53, 16.25], [0.84, 4.52, 16.25], [4.53, 5.68, 16.21], [-4.54, 7.37, 16.21], [-3.26, 9.79, 16.54], [-0.0, 6.52, 7.09], [-1.82, 4.67, 7.53], [1.81, 8.38, 7.53], [4.66, 8.36, 7.47], [-4.66, 4.7, 7.47], [-1.07, 5.46, 10.33], [1.08, 7.62, 10.33], [-2.18, 2.19, 10.36], [-4.34, 4.35, 10.36], [0.0, 9.8, 11.89], [3.26, 6.53, 11.89], [-1.03, 1.1, 13.47], [1.03, 11.96, 13.47], [-2.23, 4.4, 13.45], [2.22, 8.66, 13.45], [-0.83, 2.0, 16.3], [0.82, 11.05, 16.3], [-1.98, 5.67, 16.19], [1.98, 7.38, 16.19], [3.26, 9.79, 16.55], [-1.31, 10.45, 30.83], [-2.61, 7.84, 31.08], [-2.61, 7.84, 28.04], [-1.31, 10.45, 28.02], [-1.31, 10.45, 25.09], [-2.61, 7.83, 25.09], [-2.61, 7.83, 22.24], [1.3, 2.61, 22.14], [-1.31, 10.45, 19.02], [-2.59, 7.81, 19.48], [1.3, 2.61, 30.83], [6.51, 6.53, 31.08], [6.51, 6.53, 28.04], [1.3, 2.61, 28.02], [1.3, 2.61, 25.09], [-0.0, 13.06, 25.09], [6.51, 6.53, 22.23], [3.91, 7.84, 22.15], [1.31, 2.61, 19.02], [-0.0, 13.06, 19.46], [-0.0, 6.53, 30.83], [-1.31, 3.92, 31.08], [-1.31, 3.92, 28.04], [-0.0, 6.53, 28.02], [-0.0, 6.53, 25.09], [-1.31, 3.91, 25.09], [-1.3, 3.91, 22.23], [-3.91, 5.22, 22.15], [-0.0, 6.53, 18.83], [-1.29, 3.93, 19.48], [-3.91, 5.23, 30.83], [1.3, 9.15, 31.08], [1.3, 9.15, 28.04], [-3.91, 5.23, 28.02], [-3.91, 5.22, 25.09], [1.3, 9.14, 25.09], [1.3, 9.14, 22.23], [-1.31, 10.45, 22.15], [-3.92, 5.21, 19.02], [1.29, 9.12, 19.48], [3.91, 7.84, 30.83], [2.6, 5.23, 31.08], [2.6, 5.23, 28.04], [3.91, 7.84, 28.02], [3.91, 7.83, 25.09], [2.6, 5.22, 25.09], [2.61, 5.22, 22.24], [-0.0, 6.53, 22.15], [3.91, 7.84, 19.02], [2.59, 5.25, 19.48]], "largest_force_eV_per_A": 0.061}, "notes_on_the_results": {"warnings": ["The joined cell has rearranged, moving an atom of Au in AuSn₄ by 1.2 Å, and another search could end elsewhere."]}, "run_times": ["structure search with the learned potential PET-MAD and D3 (90 atoms): 170 s on 16 vCPUs (AMD EPYC).", "r²SCAN+rVV10 relaxation of a slab in our DFT code, 3 runs (40 to 90 atoms): 41 to 136 s each on 16 vCPUs (AMD EPYC, Intel Xeon).", "r²SCAN+rVV10 single point of a slab in our DFT code, 3 runs (40 to 90 atoms): 26 to 350 s each on 16 vCPUs (AMD EPYC, Intel Xeon)."]}